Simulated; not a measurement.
{"material": "Pm-3m BaZrO₃(100), distorted by relaxation, on Fm-3m Pt(100)", "what": "A dielectric film's permittivity, and the inverse capacitance of its ideal interface, calculated in r²SCAN+rVV10", "check_against_measurements": "The interface capacitance from this method failed its check against measurements, so it is only an ideal, abrupt interface's and shouldn't be taken for a real device's. On six measured capacitors it did worse than guessing, being about 60 m²/F too low for two of amorphous Al₂O₃, for which sapphire stood in, and from 7 too low to 9 too high for the others. The permittivities were far better than guessing, but also missed the bars that were set beforehand: the static one through a few crystals with soft modes, and the electronic one narrowly.", "cell": {"method": "Both lattices are from r²SCAN+rVV10 in VASP, and the electrode is strained to fit the film. This is the pair's smallest fit, whose faces needn't be those that would grow. The learned potential PET-MAD, with D3's dispersion, relaxed 32 placings and chose the endings and how the two lie. r²SCAN+rVV10 in our DFT code then relaxed the stack to 0.01 eV/Å, within any symmetry that it nearly had, and with the electrode's last 3 Å held where that potential left it. The DFT runs have no spin. It wasn't searched for unstable modes, and nothing tests whether the two would react.", "film": {"bulk_lattice_lengths_A": [4.195, 4.195, 4.195], "atoms": 60, "thickness_between_outer_atoms_A": 23.2, "plane_at_the_interface_before_relaxing": "2 Zr and 4 O"}, "electrode": {"bulk_lattice_lengths_A": [3.935, 3.935, 3.935], "atoms": 25, "thickness_between_outer_atoms_A": 8.6, "plane_at_the_interface_before_relaxing": "5 Pt", "strain_in_the_plane": "−4.7% and −4.7%"}, "shortest_distance_across": "2.07 Å, from the electrode's Pt to the film's O"}, "warnings": ["Some of these results are doubtful; see the notes after them."], "definitions": "The permittivity is along the film's normal. For a film of thickness t, 1/C per area is t/(ε ε₀) plus this one interface's inverse capacitance, and a capacitor's other interface adds its own. t counts from where the film would begin if all its atoms had the density of its middle, and each Å by which that plane is moved into the film adds 11.29/ε m²/F. A negative value only means that the film acts thinner than t. The added oxide thickness is the same quantity in Å of SiO₂. The electrode's imperfect screening is included. A small part of that, the Fermi level's rise within its bands, was worked out from its levels outside the program. Here t counts from 0.88 Å above the electrode's highest atom. Our DFT code's own output counts t from the input's dielectric_boundary, midway between the two sides, and lacks that small part, so it prints another value.", "with_relaxed_ions": {"method": "r²SCAN+rVV10, on 5×5 k-points with 0.15 eV of Gaussian smearing. A charged sheet over the film draws in 3×10¹² electrons per cm², and the values come from a straight line through the potential's change in the film. The ions relax in its field, at 0 K, with the film free along its normal and in shear but clamped in its plane. Constant forces cancel those that the first relaxation left.", "program": "Our DFT code (PAW, 500 eV)", "known_error": "The permittivity was a median of 4% from measurements at room temperature, on 39 crystals, but four of the five measured above 30 came out 18 to 110% too high. The inverse capacitance failed its check, and in trials on about 40 stacks a thicker film, a tighter relaxation or an electrode's finer k-mesh moved it by up to 0.8 m²/F, but for one that then fell into another structure. Along one direction, this crystal's permittivity was 37% too high in a stack and 42% in the bulk.", "warnings": ["Some of these results are doubtful; see the notes after them."], "why_null": "The film is too thin or uneven for one permittivity, which varies by 5% in its middle.", "errors_from_the_lines_bend_and_any_leak_alone": {"permittivity": 2.0, "inverse_capacitance_m2_per_F": 0.1}, "static_permittivity": null, "inverse_interface_capacitance_m2_per_F": 0.9, "added_oxide_thickness_A": 0.3, "notes_on_the_results": {"warnings": ["The gate stack's results may be inaccurate because the permittivity varies by 4.5% near the middle of the film. Use a thicker film of one material.", "So high a permittivity rests on a soft mode, and is very sensitive to the lattice and the temperature."]}}, "with_frozen_ions": {"method": "r²SCAN+rVV10, on 5×5 k-points with 0.15 eV of Gaussian smearing. A charged sheet over the film draws in 3×10¹² electrons per cm², and the values come from a straight line through the potential's change in the film. The ions are frozen.", "program": "Our DFT code (PAW, 500 eV)", "known_error": "The permittivity was 5% too high on average, against 36 measured crystals. This inverse capacitance wasn't compared with measurements. A k-mesh twice as fine moved it by up to 0.3 m²/F on ten electrodes. VASP repeated it within 0.5 on five of the six stacks that had a value in both codes.", "errors_from_the_lines_bend_and_any_leak_alone": {"permittivity": 0.01, "inverse_capacitance_m2_per_F": 0.1}, "electronic_permittivity": 4.51, "inverse_interface_capacitance_m2_per_F": -1.3, "added_oxide_thickness_A": -0.4}, "bulk_crystal": {"method": "The dielectric response of the film's bulk crystal in r²SCAN+rVV10, along the film's normal, at 0 K and in a fixed cell", "program": "our DFT code", "known_error": "Against measurements, the electronic value was 5% too high on average (41 crystals). The static one was a median of 5% off (43), but up to 60% too high where a mode is soft, and over three times too high in rutile.", "pressure_at_this_lattice_GPa": -0.2, "static_permittivity": 50.1, "electronic_permittivity": 4.51}, "structure": {"about": "As relaxed above. The first 60 atoms are the film's.", "cell_in_the_plane_A": [[4.195, 4.195], [-4.195, 4.195]], "symbols": "Ba O Zr O O Ba O Zr O O Ba O Zr O O Ba O Zr O O Ba O Zr O O Ba O Zr O O Ba O Zr O O Ba O Zr O O Ba O Zr O O Ba O Zr O O Ba O Zr O O Ba O Zr O O Pt Pt Pt Pt Pt Pt Pt Pt Pt Pt Pt Pt Pt Pt Pt Pt Pt Pt Pt Pt Pt Pt Pt Pt Pt", "positions_A": "-4.10 4.23 39.65; 2.11 1.94 39.76; -2.10 6.34 37.73; -0.01 2.30 37.73; -2.26 4.23 37.57; -0.01 8.43 35.55; -2.14 6.44 35.59; 2.08 2.14 33.50; -0.01 2.08 33.45; -2.06 4.23 33.59; -0.02 0.04 31.39; 2.13 2.04 31.40; 2.08 2.13 29.31; -0.02 2.16 29.36; -2.13 4.23 29.21; -0.02 0.03 27.21; 2.02 2.23 27.21; 2.08 2.13 25.12; -0.02 2.13 25.04; -2.11 4.23 25.22; -0.02 0.04 23.02; 2.18 2.02 23.02; 2.08 2.13 20.94; -0.01 2.12 21.06; -2.09 4.23 20.81; 4.16 4.23 18.86; 1.91 2.34 18.83; -2.01 6.25 16.81; 0.02 2.41 16.63; -2.18 4.25 17.17; -0.06 4.25 39.64; 2.04 6.52 39.76; -2.10 2.13 37.73; -0.01 6.17 37.67; 2.25 4.23 37.83; -0.02 4.23 35.56; 2.12 6.22 35.59; 2.08 6.33 33.50; -0.01 6.39 33.53; 2.03 4.23 33.39; -0.02 4.23 31.39; 2.04 6.43 31.40; 2.08 6.33 29.30; -0.02 6.31 29.25; 2.10 4.23 29.40; -0.02 4.23 27.21; 2.15 6.23 27.21; 2.08 6.33 25.11; -0.02 6.33 25.20; 2.08 4.23 25.01; -0.02 4.23 23.03; 1.99 6.44 23.02; 2.08 6.32 20.93; -0.02 6.34 20.82; 2.07 4.23 21.08; -0.02 4.19 18.87; -1.93 1.97 18.82; 2.02 6.39 16.77; 0.02 6.22 17.16; 2.43 4.26 16.61; -2.95 3.44 6.00; 2.08 5.95 8.04; -2.95 3.45 10.12; 2.13 5.94 12.22; -2.83 3.42 14.23; -0.43 2.60 6.00; 0.41 0.92 8.04; -0.44 2.59 10.12; 0.37 0.93 12.31; -0.27 2.61 14.59; 0.41 5.12 6.00; 1.24 3.44 8.04; 0.41 5.11 10.12; 1.26 3.43 12.22; 0.50 5.13 14.20; 2.92 4.28 6.00; -0.43 6.79 8.04; 2.93 4.28 10.13; -0.39 6.83 12.18; 3.02 4.24 14.61; -2.11 5.96 6.00; -1.27 4.28 8.04; -2.12 5.96 10.15; -1.24 4.24 12.17; -2.01 5.94 14.12"}, "notes_on_the_results": {"warnings": ["In the film's middle, bonds have changed by 0.05 Å rms and the spacing by −0.2%. So it is no longer quite the named crystal."]}, "run_times": ["structure search with the learned potential PET-MAD and D3 (85 atoms): 166 s on 16 vCPUs (AMD EPYC).", "r²SCAN+rVV10 relaxation of the stack in our DFT code (85 atoms): 532 s on 16 vCPUs (AMD EPYC).", "r²SCAN+rVV10 gating of the stack with frozen ions in our DFT code (85 atoms): 735 s on 16 vCPUs (AMD EPYC).", "r²SCAN+rVV10 gating of the stack with relaxed ions in our DFT code (85 atoms): 1,786 s on 32 vCPUs (AMD EPYC).", "r²SCAN+rVV10 dielectric response of the bulk crystal in our DFT code (5 atoms): 16 s on 16 vCPUs (AMD EPYC)."]}